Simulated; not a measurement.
{"material": "amorphous La₀.₆Dy₀.₄O₁.₅ on 4H-SiC", "family": "amorphous insulators on GaN and silicon carbide", "design": {"channel": "4H-SiC", "host": "La", "guest": "Dy", "share": 0.4, "nitrogen": 0}, "what": "one periodic stack of partly crystallised La₀.₆Dy₀.₄O₁.₅ and 4H-SiC(0001), with two interfaces", "formula": "Dy14La20C120H24O63Si120", "method": "Quenched from the melt with the learned potential PET-MAD, and partly relaxed in r²SCAN (our DFT code) with the channel's inner planes held. The barriers use this stack's line-up, HSE06 edges for the channel, and dielectric-dependent PBE0 edges for the vibrating glass. The channel is two mirrored halves, whose backs are capped with hydrogen and face each other across a gap.", "check_against_measurements": {"summary": "Barriers for holes were compared with 18 photoemission values from three groups, mostly of simple oxides on GaN. A change of insulator within one group's values was 0.63 eV off, against 1.03 eV for predicting no change, but among the metal oxides alone it was hardly better than predicting no change. Barriers for electrons failed the same check (1.6 eV off, no better than no change), and oxynitrides, the interface's own dipole and the other properties are unchecked.", "properties": {"barrier for holes": {"bar": "missed, with an error in a change of 0.63 eV, where 0.5 was allowed and predicting no change gives 1.03", "least_change_taken_as_resolved": "0.65 eV"}}, "failed": {"barrier for electrons": "an error in a change of 1.63 eV, against a bar of 0.50 and 1.60 for predicting no change"}}, "known_limit": "Against 12 measured cases on GaN and SiC, ten of this method's conduction edges were within about 0.8 eV, as often high as low. MgO's was about 3 eV too low, and that of an oxide of Al and Ti 1.5 eV too high. So a change in the barrier for electrons between insulators was no better than predicting none. Where our DFT code holds a lanthanide's 4f shell in the core, it uses pslibrary's PAW files with an added f projector. That projector was set by agreement with VASP, so a repeat in VASP isn't wholly independent.", "caveats": ["The learned potential treated Dy as Y. DFT has Dy with its 4f shell in the core, so the edges leave out any 4f levels.", "By our own rule, a cell is partly crystallised if its cations' strongest Bragg peak is over half a perfect crystal's. Glassy ones have 0.15 to 0.4 of it, and some lie between.", "The hybrid's gaps of these glasses can miss those of real films by about 2 eV either way. Silica's is 9.9 eV against a measured 8.9 (Afanas'ev and Stesmans, 2000), and MgO's barriers on GaN are 2.3 eV for holes and 0.1 for electrons, against a measured 1.2 and 2.8 (Supardan and colleagues, 2019)."], "caution": "Some of these results are doubtful; see the notes after them.", "quench_ps": 13.8, "partly_crystallised": true, "strongest_bragg_peak_of_the_cations": 0.535, "barriers_ev": {"electrons": 0.612, "holes": 1.52}, "r2scan_gap_at_one_k_point_ev": 1.63, "largest_force_left_ev_angstrom": 0.341, "structure_from_learned_potential": {"lattice_angstrom": [[9.228, 5.328, 0.0], [-9.228, 5.328, 0.0], [0.0, 0.0, 45.812]], "sites_fractional": [["Si", 0.0003, 0.4969, 0.5987], ["Si", 0.1597, 0.8298, 0.5984], ["Si", 0.9995, 0.9996, 0.5993], ["Si", 0.169, 0.3315, 0.5988], ["Si", 0.3329, 0.6662, 0.6], ["Si", 0.3314, 0.166, 0.5988], ["Si", 0.503, 0.5044, 0.5982], ["Si", 0.6683, 0.8401, 0.5985], ["Si", 0.4982, 0.0008, 0.5975], ["Si", 0.6707, 0.3347, 0.5987], ["Si", 0.8292, 0.6693, 0.5986], ["Si", 0.835, 0.1672, 0.594], ["C", 0.1661, 0.6652, 0.5851], ["C", 0.3296, 0.9982, 0.5848], ["C", 0.1661, 0.1655, 0.5844], ["C", 0.3334, 0.5006, 0.5849], ["C", 0.4981, 0.8335, 0.5847], ["C", 0.5014, 0.3337, 0.5853], ["C", 0.6661, 0.6713, 0.584], ["C", 0.8353, 0.0007, 0.5836], ["C", 0.6662, 0.1671, 0.5836], ["C", 0.8351, 0.502, 0.5849], ["C", 0.9971, 0.8335, 0.5843], ["C", 0.0031, 0.3343, 0.584], ["Si", 0.1667, 0.6664, 0.5437], ["Si", 0.3322, 0.9996, 0.5435], ["Si", 0.1667, 0.1664, 0.5435], ["Si", 0.3334, 0.5003, 0.5437], ["Si", 0.4991, 0.8326, 0.5436], ["Si", 0.5002, 0.3334, 0.5438], ["Si", 0.6665, 0.6676, 0.5433], ["Si", 0.8338, 0.9999, 0.5428], ["Si", 0.6667, 0.1668, 0.5427], ["Si", 0.8337, 0.5006, 0.5437], ["Si", 0.9994, 0.8334, 0.5434], ["Si", 0.0007, 0.3336, 0.5429], ["C", 0.1667, 0.5, 0.5296], ["C", 0.3333, 0.8333, 0.5296], ["C", 0.1667, 1.0, 0.5296], ["C", 0.3333, 0.3333, 0.5296], ["C", 0.5, 0.6667, 0.5296], ["C", 0.5, 0.1667, 0.5296], ["C", 0.6667, 0.5, 0.5296], ["C", 0.8333, 0.8333, 0.5296], ["C", 0.6667, 1.0, 0.5296], ["C", 0.8333, 0.3333, 0.5296], ["C", 0.0, 0.6667, 0.5296], ["C", 0.0, 0.1667, 0.5296], ["Si", 0.1667, 0.5, 0.4883], ["Si", 0.3333, 0.8333, 0.4883], ["Si", 0.1667, 1.0, 0.4883], ["Si", 0.3333, 0.3333, 0.4883], ["Si", 0.5, 0.6667, 0.4883], ["Si", 0.5, 0.1667, 0.4883], ["Si", 0.6667, 0.5, 0.4883], ["Si", 0.8333, 0.8333, 0.4883], ["Si", 0.6667, 1.0, 0.4883], ["Si", 0.8333, 0.3333, 0.4883], ["Si", 0.0, 0.6667, 0.4883], ["Si", 0.0, 0.1667, 0.4883], ["C", 0.1667, 0.6667, 0.4745], ["C", 0.3333, 0.0, 0.4745], ["C", 0.1667, 0.1667, 0.4745], ["C", 0.3333, 0.5, 0.4745], ["C", 0.5, 0.8333, 0.4745], ["C", 0.5, 0.3333, 0.4745], ["C", 0.6667, 0.6667, 0.4745], ["C", 0.8333, 0.0, 0.4745], ["C", 0.6667, 0.1667, 0.4745], ["C", 0.8333, 0.5, 0.4745], ["C", 0.0, 0.8333, 0.4745], ["C", 0.0, 0.3333, 0.4745], ["Si", 0.1667, 0.6667, 0.4333], ["Si", 0.3333, 0.0, 0.4333], ["Si", 0.1667, 0.1667, 0.4333], ["Si", 0.3333, 0.5, 0.4333], ["Si", 0.5, 0.8333, 0.4333], ["Si", 0.5, 0.3333, 0.4333], ["Si", 0.6667, 0.6667, 0.4333], ["Si", 0.8333, 0.0, 0.4333], ["Si", 0.6667, 0.1667, 0.4333], ["Si", 0.8333, 0.5, 0.4333], ["Si", 0.0, 0.8333, 0.4333], ["Si", 0.0, 0.3333, 0.4333], ["C", 1.0, 0.5, 0.4197], ["C", 0.1667, 0.8333, 0.4197], ["C", 0.0, 0.0, 0.4197], ["C", 0.1667, 0.3333, 0.4197], ["C", 0.3333, 0.6667, 0.4197], ["C", 0.3333, 0.1667, 0.4197], ["C", 0.5, 0.5, 0.4197], ["C", 0.6667, 0.8333, 0.4197], ["C", 0.5, 1.0, 0.4197], ["C", 0.6667, 0.3333, 0.4197], ["C", 0.8333, 0.6667, 0.4197], ["C", 0.8333, 0.1667, 0.4197], ["Si", 1.0, 0.5, 0.3783], ["Si", 0.1667, 0.8333, 0.3783], ["Si", 0.0, 0.0, 0.3783], ["Si", 0.1667, 0.3333, 0.3783], ["Si", 0.3333, 0.6667, 0.3783], ["Si", 0.3333, 0.1667, 0.3783], ["Si", 0.5, 0.5, 0.3783], ["Si", 0.6667, 0.8333, 0.3783], ["Si", 0.5, 1.0, 0.3783], ["Si", 0.6667, 0.3333, 0.3783], ["Si", 0.8333, 0.6667, 0.3783], ["Si", 0.8333, 0.1667, 0.3783], ["C", 0.1667, 0.6667, 0.3646], ["C", 0.3333, 0.0, 0.3646], ["C", 0.1667, 0.1667, 0.3646], ["C", 0.3333, 0.5, 0.3646], ["C", 0.5, 0.8333, 0.3646], ["C", 0.5, 0.3333, 0.3646], ["C", 0.6667, 0.6667, 0.3646], ["C", 0.8333, 0.0, 0.3646], ["C", 0.6667, 0.1667, 0.3646], ["C", 0.8333, 0.5, 0.3646], ["C", 0.0, 0.8333, 0.3646], ["C", 0.0, 0.3333, 0.3646], ["H", 0.1667, 0.6667, 0.3412], ["H", 0.3333, 0.0, 0.3412], ["H", 0.1667, 0.1667, 0.3412], ["H", 0.3333, 0.5, 0.3412], ["H", 0.5, 0.8333, 0.3412], ["H", 0.5, 0.3333, 0.3412], ["H", 0.6667, 0.6667, 0.3412], ["H", 0.8333, 0.0, 0.3412], ["H", 0.6667, 0.1667, 0.3412], ["H", 0.8333, 0.5, 0.3412], ["H", 0.0, 0.8333, 0.3412], ["H", 0.0, 0.3333, 0.3412], ["Si", 0.995, 0.496, 0.9989], ["Si", 0.1714, 0.8391, 0.9986], ["Si", 0.9998, 0.0001, 0.9988], ["Si", 0.1701, 0.346, 0.0008], ["Si", 0.3342, 0.6692, 0.0047], ["Si", 0.3322, 0.1696, 0.9969], ["Si", 0.4996, 0.501, 0.001], ["Si", 0.6634, 0.8311, 0.9992], ["Si", 0.504, 0.0022, 0.9998], ["Si", 0.6639, 0.3318, 0.9997], ["Si", 0.8322, 0.6668, 0.9991], ["Si", 0.8396, 0.1658, 0.9996], ["C", 0.1634, 0.6665, 0.0129], ["C", 0.3358, 0.0045, 0.0129], ["C", 0.1663, 0.1711, 0.0122], ["C", 0.337, 0.5042, 0.0158], ["C", 0.5015, 0.836, 0.0147], ["C", 0.4981, 0.3326, 0.0134], ["C", 0.6674, 0.6673, 0.0139], ["C", 0.8321, 0.9967, 0.0135], ["C", 0.6711, 0.1686, 0.0133], ["C", 0.8313, 0.5002, 0.0132], ["C", 0.001, 0.8334, 0.0127], ["C", 0.0001, 0.3355, 0.0145], ["Si", 0.1659, 0.6666, 0.0548], ["Si", 0.3337, 0.0014, 0.0542], ["Si", 0.1666, 0.1672, 0.054], ["Si", 0.334, 0.5005, 0.0561], ["Si", 0.5004, 0.8338, 0.0555], ["Si", 0.4993, 0.3325, 0.0546], ["Si", 0.6673, 0.667, 0.0548], ["Si", 0.8331, 0.9993, 0.0546], ["Si", 0.6676, 0.1672, 0.0546], ["Si", 0.8328, 0.4999, 0.0545], ["Si", 0.0001, 0.8334, 0.0543], ["Si", 0.9996, 0.3335, 0.0551], ["C", 0.1667, 0.5, 0.0686], ["C", 0.3333, 0.8333, 0.0686], ["C", 0.1667, 1.0, 0.0686], ["C", 0.3333, 0.3333, 0.0686], ["C", 0.5, 0.6667, 0.0686], ["C", 0.5, 0.1667, 0.0686], ["C", 0.6667, 0.5, 0.0686], ["C", 0.8333, 0.8333, 0.0686], ["C", 0.6667, 1.0, 0.0686], ["C", 0.8333, 0.3333, 0.0686], ["C", 0.0, 0.6667, 0.0686], ["C", 0.0, 0.1667, 0.0686], ["Si", 0.1667, 0.5, 0.1099], ["Si", 0.3333, 0.8333, 0.1099], ["Si", 0.1667, 1.0, 0.1099], ["Si", 0.3333, 0.3333, 0.1099], ["Si", 0.5, 0.6667, 0.1099], ["Si", 0.5, 0.1667, 0.1099], ["Si", 0.6667, 0.5, 0.1099], ["Si", 0.8333, 0.8333, 0.1099], ["Si", 0.6667, 1.0, 0.1099], ["Si", 0.8333, 0.3333, 0.1099], ["Si", 0.0, 0.6667, 0.1099], ["Si", 0.0, 0.1667, 0.1099], ["C", 0.1667, 0.6667, 0.1237], ["C", 0.3333, 0.0, 0.1237], ["C", 0.1667, 0.1667, 0.1237], ["C", 0.3333, 0.5, 0.1237], ["C", 0.5, 0.8333, 0.1237], ["C", 0.5, 0.3333, 0.1237], ["C", 0.6667, 0.6667, 0.1237], ["C", 0.8333, 0.0, 0.1237], ["C", 0.6667, 0.1667, 0.1237], ["C", 0.8333, 0.5, 0.1237], ["C", 0.0, 0.8333, 0.1237], ["C", 0.0, 0.3333, 0.1237], ["Si", 0.1667, 0.6667, 0.1649], ["Si", 0.3333, 0.0, 0.1649], ["Si", 0.1667, 0.1667, 0.1649], ["Si", 0.3333, 0.5, 0.1649], ["Si", 0.5, 0.8333, 0.1649], ["Si", 0.5, 0.3333, 0.1649], ["Si", 0.6667, 0.6667, 0.1649], ["Si", 0.8333, 0.0, 0.1649], ["Si", 0.6667, 0.1667, 0.1649], ["Si", 0.8333, 0.5, 0.1649], ["Si", 0.0, 0.8333, 0.1649], ["Si", 0.0, 0.3333, 0.1649], ["C", 1.0, 0.5, 0.1785], ["C", 0.1667, 0.8333, 0.1785], ["C", 0.0, 0.0, 0.1785], ["C", 0.1667, 0.3333, 0.1785], ["C", 0.3333, 0.6667, 0.1785], ["C", 0.3333, 0.1667, 0.1785], ["C", 0.5, 0.5, 0.1785], ["C", 0.6667, 0.8333, 0.1785], ["C", 0.5, 1.0, 0.1785], ["C", 0.6667, 0.3333, 0.1785], ["C", 0.8333, 0.6667, 0.1785], ["C", 0.8333, 0.1667, 0.1785], ["Si", 1.0, 0.5, 0.2198], ["Si", 0.1667, 0.8333, 0.2198], ["Si", 0.0, 0.0, 0.2198], ["Si", 0.1667, 0.3333, 0.2198], ["Si", 0.3333, 0.6667, 0.2198], ["Si", 0.3333, 0.1667, 0.2198], ["Si", 0.5, 0.5, 0.2198], ["Si", 0.6667, 0.8333, 0.2198], ["Si", 0.5, 1.0, 0.2198], ["Si", 0.6667, 0.3333, 0.2198], ["Si", 0.8333, 0.6667, 0.2198], ["Si", 0.8333, 0.1667, 0.2198], ["C", 0.1667, 0.6667, 0.2336], ["C", 0.3333, 0.0, 0.2336], ["C", 0.1667, 0.1667, 0.2336], ["C", 0.3333, 0.5, 0.2336], ["C", 0.5, 0.8333, 0.2336], ["C", 0.5, 0.3333, 0.2336], ["C", 0.6667, 0.6667, 0.2336], ["C", 0.8333, 0.0, 0.2336], ["C", 0.6667, 0.1667, 0.2336], ["C", 0.8333, 0.5, 0.2336], ["C", 0.0, 0.8333, 0.2336], ["C", 0.0, 0.3333, 0.2336], ["H", 0.1667, 0.6667, 0.257], ["H", 0.3333, 0.0, 0.257], ["H", 0.1667, 0.1667, 0.257], ["H", 0.3333, 0.5, 0.257], ["H", 0.5, 0.8333, 0.257], ["H", 0.5, 0.3333, 0.257], ["H", 0.6667, 0.6667, 0.257], ["H", 0.8333, 0.0, 0.257], ["H", 0.6667, 0.1667, 0.257], ["H", 0.8333, 0.5, 0.257], ["H", 0.0, 0.8333, 0.257], ["H", 0.0, 0.3333, 0.257], ["La", 0.7982, 0.1224, 0.8704], ["O", 0.9105, 0.3556, 0.8481], ["O", 0.4728, 0.7436, 0.764], ["O", 0.9126, 0.0246, 0.9026], ["La", 0.7338, 0.1237, 0.6598], ["O", 0.0232, 0.7686, 0.8408], ["Dy", 0.7989, 0.2787, 0.9339], ["O", 0.6181, 0.7146, 0.7072], ["O", 0.9814, 0.4879, 0.9635], ["La", 0.4905, 0.1237, 0.8052], ["O", 0.6361, 0.1215, 0.9024], ["O", 0.9828, 0.2364, 0.6819], ["O", 0.5155, 0.5162, 0.6334], ["O", 0.5092, 0.1315, 0.7535], ["O", 0.9239, 0.7623, 0.9016], ["O", 0.0835, 0.6038, 0.8793], ["La", 0.1001, 0.8286, 0.7933], ["Dy", 0.6902, 0.3376, 0.7296], ["O", 0.8517, 0.5632, 0.7049], ["Dy", 0.165, 0.4718, 0.6697], ["O", 0.6575, 0.3304, 0.9638], ["O", 0.6324, 0.2143, 0.6905], ["O", 0.1761, 0.8592, 0.7424], ["O", 0.8769, 0.3337, 0.7448], ["Dy", 0.0054, 0.2209, 0.7321], ["O", 0.5864, 0.4566, 0.7476], ["O", 0.7821, 0.9963, 0.7389], ["O", 0.9451, 0.5793, 0.7819], ["La", 0.0364, 0.965, 0.8677], ["La", 0.3971, 0.0284, 0.9283], ["La", 0.5101, 0.3372, 0.6655], ["O", 0.1672, 0.3256, 0.634], ["O", 0.4917, 0.5029, 0.9657], ["O", 0.0985, 0.1966, 0.846], ["O", 0.9688, 0.1675, 0.7835], ["O", 0.6761, 0.865, 0.6335], ["Dy", 0.3754, 0.6765, 0.8074], ["Dy", 0.1309, 0.1447, 0.667], ["O", 0.5044, 0.0145, 0.6327], ["La", 0.1536, 0.4291, 0.8674], ["O", 0.821, 0.6698, 0.6337], ["Dy", 0.9518, 0.6218, 0.6605], ["La", 0.8482, 0.8213, 0.7227], ["O", 0.3258, 0.1644, 0.6345], ["O", 0.254, 0.0894, 0.7922], ["O", 0.2347, 0.2807, 0.7514], ["La", 0.7021, 0.5609, 0.7898], ["O", 0.6123, 0.6616, 0.9098], ["La", 0.7706, 0.946, 0.7946], ["Dy", 0.2675, 0.0971, 0.7383], ["O", 0.1884, 0.4657, 0.8072], ["La", 0.4046, 0.5181, 0.733], ["O", 0.3674, 0.4659, 0.6832], ["Dy", 0.5918, 0.7038, 0.863], ["Dy", 0.1802, 0.251, 0.8003], ["La", 0.0458, 0.6705, 0.9286], ["La", 0.061, 0.6013, 0.7329], ["Dy", 0.2624, 0.8073, 0.8653], ["O", 0.5163, 0.9968, 0.9651], ["O", 0.3277, 0.1708, 0.9613], ["O", 0.2916, 0.4327, 0.9069], ["O", 0.6462, 0.8152, 0.964], ["O", 0.8649, 0.1689, 0.9647], ["O", 0.5225, 0.8977, 0.6842], ["O", 0.0516, 0.0443, 0.7126], ["O", 0.8241, 0.6631, 0.9627], ["O", 0.3338, 0.6633, 0.6359], ["La", 0.3249, 0.9205, 0.6685], ["O", 0.8646, 0.8058, 0.7736], ["O", 0.681, 0.3275, 0.6341], ["La", 0.5519, 0.9382, 0.7329], ["O", 0.9962, 0.9945, 0.9633], ["O", 0.3234, 0.8548, 0.8157], ["O", 0.0008, 0.482, 0.6344], ["O", 0.2637, 0.9991, 0.8823], ["O", 0.9954, 0.0012, 0.6345], ["La", 0.8625, 0.5374, 0.8622], ["O", 0.7881, 0.4568, 0.9088], ["O", 0.1425, 0.8168, 0.6338], ["O", 0.1886, 0.3916, 0.9667], ["O", 0.3889, 0.6911, 0.8567], ["O", 0.3145, 0.7835, 0.9138], ["O", 0.7718, 0.8994, 0.8466], ["O", 0.1811, 0.8434, 0.9634], ["O", 0.5556, 0.623, 0.8182], ["Dy", 0.6434, 0.4952, 0.9355], ["O", 0.3254, 0.1364, 0.6915], ["La", 0.1097, 0.2191, 0.9327], ["La", 0.3957, 0.6329, 0.937], ["La", 0.8977, 0.3451, 0.7982], ["O", 0.9734, 0.2997, 0.9047], ["O", 0.6896, 0.0953, 0.8109], ["O", 0.1529, 0.6751, 0.6844], ["Dy", 0.5295, 0.6986, 0.6635], ["Dy", 0.821, 0.8496, 0.933], ["O", 0.1639, 0.4669, 0.7207], ["O", 0.6763, 0.3668, 0.8154]]}, "structure_after_r2scan": {"lattice_angstrom": [[9.228, 5.328, 0.0], [-9.228, 5.328, 0.0], [0.0, 0.0, 45.812]], "sites_fractional": [["Si", 0.9994, 0.4966, 0.5985], ["Si", 0.159, 0.8277, 0.5989], ["Si", 0.0001, 0.9981, 0.5988], ["Si", 0.1691, 0.3289, 0.5986], ["Si", 0.3318, 0.6635, 0.6003], ["Si", 0.3303, 0.164, 0.5984], ["Si", 0.5025, 0.5023, 0.5984], ["Si", 0.6654, 0.836, 0.5986], ["Si", 0.4952, 0.9965, 0.5976], ["Si", 0.6711, 0.3352, 0.5989], ["Si", 0.8293, 0.6685, 0.5988], ["Si", 0.8349, 0.166, 0.5884], ["C", 0.1658, 0.6637, 0.5853], ["C", 0.3289, 0.9965, 0.5849], ["C", 0.1655, 0.164, 0.5841], ["C", 0.3328, 0.4985, 0.5851], ["C", 0.497, 0.8311, 0.5848], ["C", 0.5012, 0.3321, 0.5853], ["C", 0.6658, 0.6696, 0.5842], ["C", 0.8338, 0.9986, 0.5838], ["C", 0.6659, 0.1654, 0.5842], ["C", 0.8348, 0.5012, 0.5849], ["C", 0.9971, 0.8321, 0.5843], ["C", 0.0027, 0.333, 0.584], ["Si", 0.1667, 0.6665, 0.5439], ["Si", 0.3315, 0.9985, 0.5436], ["Si", 0.1671, 0.1661, 0.5434], ["Si", 0.3336, 0.4999, 0.5439], ["Si", 0.4983, 0.8315, 0.5437], ["Si", 0.5003, 0.3336, 0.5439], ["Si", 0.6661, 0.6671, 0.5435], ["Si", 0.8334, 0.9986, 0.5422], ["Si", 0.6657, 0.1664, 0.5422], ["Si", 0.8337, 0.5011, 0.5437], ["Si", 0.9999, 0.8332, 0.5436], ["Si", 0.0015, 0.3343, 0.5422], ["C", 0.1667, 0.5, 0.5296], ["C", 0.3333, 0.8333, 0.5296], ["C", 0.1667, 1.0, 0.5296], ["C", 0.3333, 0.3333, 0.5296], ["C", 0.5, 0.6667, 0.5296], ["C", 0.5, 0.1667, 0.5296], ["C", 0.6667, 0.5, 0.5296], ["C", 0.8333, 0.8333, 0.5296], ["C", 0.6667, 1.0, 0.5296], ["C", 0.8333, 0.3333, 0.5296], ["C", 0.0, 0.6667, 0.5296], ["C", 0.0, 0.1667, 0.5296], ["Si", 0.1667, 0.5, 0.4883], ["Si", 0.3333, 0.8333, 0.4883], ["Si", 0.1667, 1.0, 0.4883], ["Si", 0.3333, 0.3333, 0.4883], ["Si", 0.5, 0.6667, 0.4883], ["Si", 0.5, 0.1667, 0.4883], ["Si", 0.6667, 0.5, 0.4883], ["Si", 0.8333, 0.8333, 0.4883], ["Si", 0.6667, 1.0, 0.4883], ["Si", 0.8333, 0.3333, 0.4883], ["Si", 0.0, 0.6667, 0.4883], ["Si", 0.0, 0.1667, 0.4883], ["C", 0.1667, 0.6667, 0.4745], ["C", 0.3333, 0.0, 0.4745], ["C", 0.1667, 0.1667, 0.4745], ["C", 0.3333, 0.5, 0.4745], ["C", 0.5, 0.8333, 0.4745], ["C", 0.5, 0.3333, 0.4745], ["C", 0.6667, 0.6667, 0.4745], ["C", 0.8333, 0.0, 0.4745], ["C", 0.6667, 0.1667, 0.4745], ["C", 0.8333, 0.5, 0.4745], ["C", 0.0, 0.8333, 0.4745], ["C", 0.0, 0.3333, 0.4745], ["Si", 0.1667, 0.6667, 0.4333], ["Si", 0.3333, 0.0, 0.4333], ["Si", 0.1667, 0.1667, 0.4333], ["Si", 0.3333, 0.5, 0.4333], ["Si", 0.5, 0.8333, 0.4333], ["Si", 0.5, 0.3333, 0.4333], ["Si", 0.6667, 0.6667, 0.4333], ["Si", 0.8333, 0.0, 0.4333], ["Si", 0.6667, 0.1667, 0.4333], ["Si", 0.8333, 0.5, 0.4333], ["Si", 0.0, 0.8333, 0.4333], ["Si", 0.0, 0.3333, 0.4333], ["C", 1.0, 0.5, 0.4197], ["C", 0.1667, 0.8333, 0.4197], ["C", 0.0, 0.0, 0.4197], ["C", 0.1667, 0.3333, 0.4197], ["C", 0.3333, 0.6667, 0.4197], ["C", 0.3333, 0.1667, 0.4197], ["C", 0.5, 0.5, 0.4197], ["C", 0.6667, 0.8333, 0.4197], ["C", 0.5, 1.0, 0.4197], ["C", 0.6667, 0.3333, 0.4197], ["C", 0.8333, 0.6667, 0.4197], ["C", 0.8333, 0.1667, 0.4197], ["Si", 1.0, 0.5, 0.3783], ["Si", 0.1667, 0.8333, 0.3783], ["Si", 0.0, 0.0, 0.3783], ["Si", 0.1667, 0.3333, 0.3783], ["Si", 0.3333, 0.6667, 0.3783], ["Si", 0.3333, 0.1667, 0.3783], ["Si", 0.5, 0.5, 0.3783], ["Si", 0.6667, 0.8333, 0.3783], ["Si", 0.5, 1.0, 0.3783], ["Si", 0.6667, 0.3333, 0.3783], ["Si", 0.8333, 0.6667, 0.3783], ["Si", 0.8333, 0.1667, 0.3783], ["C", 0.1667, 0.6667, 0.3646], ["C", 0.3333, 0.0, 0.3646], ["C", 0.1667, 0.1667, 0.3646], ["C", 0.3333, 0.5, 0.3646], ["C", 0.5, 0.8333, 0.3646], ["C", 0.5, 0.3333, 0.3646], ["C", 0.6667, 0.6667, 0.3646], ["C", 0.8333, 0.0, 0.3646], ["C", 0.6667, 0.1667, 0.3646], ["C", 0.8333, 0.5, 0.3646], ["C", 0.0, 0.8333, 0.3646], ["C", 0.0, 0.3333, 0.3646], ["H", 0.1667, 0.6667, 0.3412], ["H", 0.3333, 0.0, 0.3412], ["H", 0.1667, 0.1667, 0.3412], ["H", 0.3333, 0.5, 0.3412], ["H", 0.5, 0.8333, 0.3412], ["H", 0.5, 0.3333, 0.3412], ["H", 0.6667, 0.6667, 0.3412], ["H", 0.8333, 0.0, 0.3412], ["H", 0.6667, 0.1667, 0.3412], ["H", 0.8333, 0.5, 0.3412], ["H", 0.0, 0.8333, 0.3412], ["H", 0.0, 0.3333, 0.3412], ["Si", 0.994, 0.4945, 0.9989], ["Si", 0.1711, 0.8385, 0.9985], ["Si", 0.0004, 0.9999, 0.9993], ["Si", 0.1704, 0.3461, 0.0007], ["Si", 0.3334, 0.6684, 0.0093], ["Si", 0.3322, 0.1689, 0.9972], ["Si", 0.503, 0.5004, 0.001], ["Si", 0.6648, 0.83, 0.9992], ["Si", 0.5048, 0.0039, 0.0], ["Si", 0.6645, 0.3318, 1.0], ["Si", 0.834, 0.6669, 0.9995], ["Si", 0.8404, 0.1649, 0.9999], ["C", 0.1637, 0.6657, 0.0127], ["C", 0.3357, 0.0034, 0.0129], ["C", 0.167, 0.1718, 0.0121], ["C", 0.3388, 0.5042, 0.0156], ["C", 0.5013, 0.8352, 0.0142], ["C", 0.4984, 0.3318, 0.0135], ["C", 0.6686, 0.6671, 0.014], ["C", 0.8321, 0.9959, 0.0137], ["C", 0.672, 0.1687, 0.0135], ["C", 0.832, 0.5001, 0.0134], ["C", 0.0024, 0.8336, 0.0129], ["C", 0.001, 0.3355, 0.0144], ["Si", 0.1649, 0.6662, 0.0554], ["Si", 0.3336, 0.0015, 0.0542], ["Si", 0.1663, 0.1672, 0.054], ["Si", 0.3344, 0.4999, 0.0565], ["Si", 0.5011, 0.8342, 0.0559], ["Si", 0.4997, 0.3324, 0.0546], ["Si", 0.6679, 0.6669, 0.0548], ["Si", 0.8332, 0.9988, 0.0546], ["Si", 0.6678, 0.1676, 0.0545], ["Si", 0.8325, 0.4995, 0.0545], ["Si", 0.0003, 0.8336, 0.0543], ["Si", 0.9992, 0.333, 0.055], ["C", 0.1667, 0.5, 0.0686], ["C", 0.3333, 0.8333, 0.0686], ["C", 0.1667, 1.0, 0.0686], ["C", 0.3333, 0.3333, 0.0686], ["C", 0.5, 0.6667, 0.0686], ["C", 0.5, 0.1667, 0.0686], ["C", 0.6667, 0.5, 0.0686], ["C", 0.8333, 0.8333, 0.0686], ["C", 0.6667, 1.0, 0.0686], ["C", 0.8333, 0.3333, 0.0686], ["C", 0.0, 0.6667, 0.0686], ["C", 0.0, 0.1667, 0.0686], ["Si", 0.1667, 0.5, 0.1099], ["Si", 0.3333, 0.8333, 0.1099], ["Si", 0.1667, 1.0, 0.1099], ["Si", 0.3333, 0.3333, 0.1099], ["Si", 0.5, 0.6667, 0.1099], ["Si", 0.5, 0.1667, 0.1099], ["Si", 0.6667, 0.5, 0.1099], ["Si", 0.8333, 0.8333, 0.1099], ["Si", 0.6667, 1.0, 0.1099], ["Si", 0.8333, 0.3333, 0.1099], ["Si", 0.0, 0.6667, 0.1099], ["Si", 0.0, 0.1667, 0.1099], ["C", 0.1667, 0.6667, 0.1237], ["C", 0.3333, 0.0, 0.1237], ["C", 0.1667, 0.1667, 0.1237], ["C", 0.3333, 0.5, 0.1237], ["C", 0.5, 0.8333, 0.1237], ["C", 0.5, 0.3333, 0.1237], ["C", 0.6667, 0.6667, 0.1237], ["C", 0.8333, 0.0, 0.1237], ["C", 0.6667, 0.1667, 0.1237], ["C", 0.8333, 0.5, 0.1237], ["C", 0.0, 0.8333, 0.1237], ["C", 0.0, 0.3333, 0.1237], ["Si", 0.1667, 0.6667, 0.1649], ["Si", 0.3333, 0.0, 0.1649], ["Si", 0.1667, 0.1667, 0.1649], ["Si", 0.3333, 0.5, 0.1649], ["Si", 0.5, 0.8333, 0.1649], ["Si", 0.5, 0.3333, 0.1649], ["Si", 0.6667, 0.6667, 0.1649], ["Si", 0.8333, 0.0, 0.1649], ["Si", 0.6667, 0.1667, 0.1649], ["Si", 0.8333, 0.5, 0.1649], ["Si", 0.0, 0.8333, 0.1649], ["Si", 0.0, 0.3333, 0.1649], ["C", 1.0, 0.5, 0.1785], ["C", 0.1667, 0.8333, 0.1785], ["C", 0.0, 0.0, 0.1785], ["C", 0.1667, 0.3333, 0.1785], ["C", 0.3333, 0.6667, 0.1785], ["C", 0.3333, 0.1667, 0.1785], ["C", 0.5, 0.5, 0.1785], ["C", 0.6667, 0.8333, 0.1785], ["C", 0.5, 1.0, 0.1785], ["C", 0.6667, 0.3333, 0.1785], ["C", 0.8333, 0.6667, 0.1785], ["C", 0.8333, 0.1667, 0.1785], ["Si", 1.0, 0.5, 0.2198], ["Si", 0.1667, 0.8333, 0.2198], ["Si", 0.0, 0.0, 0.2198], ["Si", 0.1667, 0.3333, 0.2198], ["Si", 0.3333, 0.6667, 0.2198], ["Si", 0.3333, 0.1667, 0.2198], ["Si", 0.5, 0.5, 0.2198], ["Si", 0.6667, 0.8333, 0.2198], ["Si", 0.5, 1.0, 0.2198], ["Si", 0.6667, 0.3333, 0.2198], ["Si", 0.8333, 0.6667, 0.2198], ["Si", 0.8333, 0.1667, 0.2198], ["C", 0.1667, 0.6667, 0.2336], ["C", 0.3333, 0.0, 0.2336], ["C", 0.1667, 0.1667, 0.2336], ["C", 0.3333, 0.5, 0.2336], ["C", 0.5, 0.8333, 0.2336], ["C", 0.5, 0.3333, 0.2336], ["C", 0.6667, 0.6667, 0.2336], ["C", 0.8333, 0.0, 0.2336], ["C", 0.6667, 0.1667, 0.2336], ["C", 0.8333, 0.5, 0.2336], ["C", 0.0, 0.8333, 0.2336], ["C", 0.0, 0.3333, 0.2336], ["H", 0.1667, 0.6667, 0.257], ["H", 0.3333, 0.0, 0.257], ["H", 0.1667, 0.1667, 0.257], ["H", 0.3333, 0.5, 0.257], ["H", 0.5, 0.8333, 0.257], ["H", 0.5, 0.3333, 0.257], ["H", 0.6667, 0.6667, 0.257], ["H", 0.8333, 0.0, 0.257], ["H", 0.6667, 0.1667, 0.257], ["H", 0.8333, 0.5, 0.257], ["H", 0.0, 0.8333, 0.257], ["H", 0.0, 0.3333, 0.257], ["La", 0.8085, 0.1205, 0.8743], ["O", 0.9159, 0.3361, 0.846], ["O", 0.4095, 0.7077, 0.7592], ["O", 0.9295, 0.0258, 0.9033], ["La", 0.7274, 0.1106, 0.6602], ["O", 0.9088, 0.7291, 0.8354], ["Dy", 0.7987, 0.2766, 0.9355], ["O", 0.6114, 0.6939, 0.7076], ["O", 0.9803, 0.4872, 0.9635], ["La", 0.4721, 0.0973, 0.8021], ["O", 0.6347, 0.1174, 0.9045], ["O", 0.9743, 0.2223, 0.6809], ["O", 0.5151, 0.5124, 0.6335], ["O", 0.4852, 0.1091, 0.7505], ["O", 0.9279, 0.7607, 0.9035], ["O", 0.0986, 0.6173, 0.8724], ["La", 0.0846, 0.8009, 0.7949], ["Dy", 0.676, 0.3196, 0.7284], ["O", 0.844, 0.545, 0.7047], ["Dy", 0.1583, 0.46, 0.6696], ["O", 0.6591, 0.3314, 0.9641], ["O", 0.6237, 0.2003, 0.6892], ["O", 0.1349, 0.8337, 0.7441], ["O", 0.8587, 0.3078, 0.7436], ["Dy", 0.9978, 0.2008, 0.7313], ["O", 0.5784, 0.4383, 0.7495], ["O", 0.7846, 0.9732, 0.7412], ["O", 0.942, 0.5528, 0.7837], ["La", 0.0337, 0.9448, 0.8676], ["La", 0.3935, 0.0255, 0.93], ["La", 0.504, 0.3265, 0.6647], ["O", 0.1616, 0.319, 0.6337], ["O", 0.4977, 0.5004, 0.9657], ["O", 0.0994, 0.1781, 0.846], ["O", 0.9711, 0.1629, 0.784], ["O", 0.6732, 0.8602, 0.6337], ["Dy", 0.3863, 0.677, 0.8065], ["Dy", 0.1283, 0.1363, 0.6663], ["O", 0.5021, 0.0106, 0.6328], ["La", 0.1641, 0.4195, 0.8648], ["O", 0.8219, 0.6682, 0.6339], ["Dy", 0.948, 0.6133, 0.6604], ["La", 0.8477, 0.7994, 0.7227], ["O", 0.3216, 0.1616, 0.6341], ["O", 0.235, 0.0607, 0.7926], ["O", 0.2235, 0.2572, 0.7508], ["La", 0.7027, 0.5453, 0.7908], ["O", 0.6206, 0.6598, 0.9091], ["La", 0.7891, 0.9293, 0.7966], ["Dy", 0.251, 0.0725, 0.7373], ["O", 0.2255, 0.4565, 0.8111], ["La", 0.3944, 0.4997, 0.7326], ["O", 0.3582, 0.452, 0.6825], ["Dy", 0.6197, 0.6973, 0.8606], ["Dy", 0.181, 0.2372, 0.7999], ["La", 0.0517, 0.6649, 0.927], ["La", 0.0533, 0.5821, 0.7329], ["Dy", 0.3036, 0.8063, 0.8686], ["O", 0.5209, 0.0013, 0.9654], ["O", 0.3271, 0.1676, 0.9616], ["O", 0.2975, 0.4189, 0.9056], ["O", 0.6466, 0.8132, 0.964], ["O", 0.8674, 0.1668, 0.9651], ["O", 0.5278, 0.8917, 0.6851], ["O", 0.0426, 0.0276, 0.7106], ["O", 0.8274, 0.664, 0.963], ["O", 0.3333, 0.6599, 0.6364], ["La", 0.3261, 0.9093, 0.6692], ["O", 0.8599, 0.7802, 0.7726], ["O", 0.6829, 0.3272, 0.6341], ["La", 0.5569, 0.9249, 0.7356], ["O", 0.998, 0.9936, 0.9638], ["O", 0.3139, 0.8388, 0.8188], ["O", 0.9996, 0.4776, 0.6342], ["O", 0.2559, 0.973, 0.8838], ["O", 0.9907, 0.9981, 0.6338], ["La", 0.8602, 0.5113, 0.8603], ["O", 0.7962, 0.4545, 0.9085], ["O", 0.1413, 0.8127, 0.6344], ["O", 0.1952, 0.3977, 0.9666], ["O", 0.4124, 0.6791, 0.8576], ["O", 0.3178, 0.77, 0.9161], ["O", 0.7653, 0.9102, 0.8498], ["O", 0.1795, 0.8374, 0.9631], ["O", 0.5872, 0.6633, 0.8124], ["Dy", 0.6557, 0.4991, 0.9354], ["O", 0.3177, 0.1195, 0.691], ["La", 0.1148, 0.2179, 0.9333], ["La", 0.4052, 0.6209, 0.9346], ["La", 0.869, 0.3082, 0.7959], ["O", 0.98, 0.3068, 0.9059], ["O", 0.6527, 0.0425, 0.7961], ["O", 0.1489, 0.6654, 0.6852], ["Dy", 0.5275, 0.6895, 0.6638], ["Dy", 0.8262, 0.8494, 0.9339], ["O", 0.1504, 0.4426, 0.72], ["O", 0.6625, 0.3353, 0.8161]]}, "definitions": "The barrier for holes is the channel's valence edge less the insulator's, and that for electrons is the insulator's conduction edge less the channel's. By our own rule, the glass's valence edge passes over one filled level for every 20 anions, which in oxides usually puts it 0.2 to 0.7 eV under the highest, and with nitrogen can put it further. Its conduction edge passes over up to as many empty levels that are spread over fewer than ten atoms.", "notes_on_the_results": {"caveats": ["Half or more of this design's stacks partly crystallised, so its mean barriers aren't those of a wholly amorphous insulator."]}, "run_times": ["r²SCAN and HSE06 on the channel's crystal in our DFT code (8 atoms): 8 s on 16 vCPUs (Intel Xeon).", "melt, quench and vibrations of the glass with PET-MAD, 6 runs (95 atoms): 2,248 to 2,286 s each on 4 vCPUs (AMD EPYC).", "r²SCAN relaxation of the glass in our DFT code, 6 runs (95 atoms): 242 to 998 s each on 16 vCPUs (AMD EPYC, Intel Xeon).", "levels of the glass in our DFT code, once with HSE06 and twice with dielectric-dependent PBE0, 6 runs (95 atoms): 350 to 431 s each on 16 vCPUs (AMD EPYC, Intel Xeon).", "melt and quench of the insulator on the channel with PET-MAD, 10 runs (265 atoms): 648 to 1,940 s each on 16 vCPUs (AMD EPYC, Intel Xeon).", "r²SCAN relaxation of the stack in our DFT code, 10 runs (361 atoms): 210 to 653 s each on 16 vCPUs (AMD EPYC, Intel Xeon)."]}